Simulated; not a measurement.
{"title": "On FeCl₂(10-14), one Fe atom takes 2 py", "sort": "ligand addition", "process": "A model of a step in thermal atomic layer etching. Materials and reagents are varied systematically, so this pair needn't be a known or workable etch.", "surface": "FeCl₂(10-14). The reacting atom is one of the top Fe atoms, chosen for its low coordination. It starts with 5 Cl as neighbours, of which no Cl is terminal.", "notation": "Each energy is that of its equation's right side less the left, so it's negative where energy is released. What isn't in square brackets is a gas. py is pyridine.", "series": [{"series": "On chlorides, heavier halides and chlorinated surfaces, a metal atom takes 2 py", "what_changes": "the surface", "here": "FeCl₂(10-14)"}, {"series": "On the (10-14) face of a dichloride of the CdCl₂ type, a metal atom takes 2 py", "what_changes": "the compound", "here": "FeCl₂"}, {"series": "On FeCl₂(10-14), one Fe atom takes 2 of a neutral base", "what_changes": "the ligand", "here": "py"}, {"series": "On FeCl₂(10-14), one Fe atom takes one py after another", "what_changes": "their number", "here": 2}], "method": {"slab": "The slab was cut from the crystal, at r²SCAN+rVV10's lattice, as a stoichiometric and nonpolar one whose ending the learned potential PET-MAD chose. Both its sides were relaxed in r²SCAN+rVV10 before its lowest atoms were held. Its ions start in high spin, all parallel. The searches for lower electronic states keep that order, and no Hubbard U is used. For this record DFT relaxed all but the 18 held atoms of the slab's 72 (Fe₂₄Cl₄₈), in a periodic cell of 12.71 by 12.71 Å at 68° (1.50 nm²) that is 27.5 Å high.", "dft": "Plane-wave PAW DFT in our DFT code, with a cutoff of 570 eV (around which the plane waves fade out), the Γ point alone, Gaussian smearing of 0.02 eV and a dipole correction. Each gas is one molecule in a box, at the same cutoff. Structures were converged on r²SCAN+rVV10's own forces, to 0.03 eV/Å unless a doubt says otherwise, by our optimiser, in which a learned potential only chooses the next point. Each energy is then a single point with a search for lower electronic states, magnetic ones included. The values in HSE06-D3(BJ), rev-vdW-DF2 and RPBE are such single points on r²SCAN+rVV10's structures, and not those methods' own minima or saddles. RPBE has no dispersion term, so can put a state that dispersion binds, as it does a large adsorbed molecule, far too high.", "search": "Each changed surface was searched with the potential PET-MAD-S 1.6, learned from r²SCAN without spin, with D3(BJ) added, in 144 to 480 relaxations from random starts, short hot dynamics, ligands placed anew and hops of anions. That potential was shown Mg in place of Fe, and Zn for the reacting atom. The lowest forms were then annealed and ranked again by a second learned potential, for further starts. Only forms in which every ligand is whole and bonded to the reacting atom, and no other metal atom has moved by over 1.6 Å, were counted. Those counts include a deeper search, from new starts and with more moves of anions, for the surface with 2 py on its Fe atom and the surface without its Fe atom and 2 Cl. The vacancy was also searched without the limit on moves, which gained 0.1 eV at most. Molecules' shapes and spins were searched with the learned potential OrbMol-v2. DFT relaxed the lowest one or few of each, and its own lowest is given. A lower form may exist.", "crystal": "The bulk crystal is FeCl₂ in the space group C2/m, relaxed in r²SCAN+rVV10, with a 7×7×7 mesh of k-points. It starts as a ferromagnet, and its largest moment in μB ends at 3.7 in HSE06-D3(BJ), 3.6 in RPBE, 3.5 in rev-vdW-DF2 and 3.6 in r²SCAN+rVV10."}, "known_errors": ["This sort of step hasn't been checked against measurements on surfaces.", "A search with twice the effort and another seed led DFT to a form of one of the changed surfaces over 0.1 eV lower in 11 of 46 repeated cases (by up to 1.33 eV). Those repeats were made without any deeper search. On halides, slabs with 1.5 to 2.1 times the atoms changed 12 cases' energies by 0.076 eV on average (2.1% of their mean size), and by at most 0.22. VASP, on the same structures and where it found the same total moments, changed 26 cases' energies by 0.035 eV on average (1.3% of their mean size), and by at most 0.18. A finer k-mesh changed 24 cases' energies by 0.007 eV on average (0.2% of their mean size), and by at most 0.08.", "With two or more ligands on the atom, one search alone can miss a far lower form. ", "Molecules and crystals passed our check of the changes between like cases, against measured or tabulated enthalpies, which include the vibrations that these energies lack. r²SCAN+rVV10's mean errors, with their shares of the enthalpies' mean size, were 0.17 eV (5%) for 19 sublimations of halides, 0.10 eV (9%) for 13 gaseous dimers and adducts, 0.31 eV (33%) for 9 gas reactions that each exchange two to four F for Cl (half of it from InF₃ alone) and 0.33 eV (35%) for 4 reactions that form gaseous acetylacetonates. In the first two groups its values mostly lie above the enthalpies. On r²SCAN+rVV10's structures the four shares were 4, 8, 50 and 52% in HSE06-D3(BJ); 11, 10, 39 and 46% in rev-vdW-DF2; 43, 42, 41 and 53% in RPBE; 4, 5, 35 and 24% in ωB97M-V.", "Energies are electronic ones, extrapolated to no smearing, with no zero-point, thermal or entropy terms and no spin–orbit coupling. They hold for this slab and coverage, and the slab's size wasn't varied for this case.", "These are differences between minima. No barrier was calculated, nor any decomposition of the ligands, and each gas is the one written molecule, though some would condense or form larger ones."], "doubts": ["Some of these results are doubtful; see the notes after them."], "values": [{"quantity": "energy to take up the last ligand", "definition": "[the surface with 1 py on its Fe atom] + pyridine → [the surface with 2 py on its Fe atom]", "eV": {"r²SCAN+rVV10": -0.56, "HSE06-D3(BJ)": -0.42, "rev-vdW-DF2": -0.71, "RPBE": -0.09}, "agreement": "The 3 methods with dispersion agree on the sign, and span 0.29 eV, or 52% of r²SCAN+rVV10's value. RPBE, without dispersion, has the same sign as r²SCAN+rVV10."}, {"quantity": "energy for the atom to leave with its ligands", "definition": "[the surface with 2 py on its Fe atom] → [the surface without its Fe atom and 2 Cl] + FeCl₂(py)₂", "eV": {"r²SCAN+rVV10": 1.57, "HSE06-D3(BJ)": 2.78, "rev-vdW-DF2": 0.89, "RPBE": -0.87}, "agreement": "The 3 methods with dispersion agree on the sign, and span 1.89 eV, or 120% of r²SCAN+rVV10's value. RPBE, without dispersion, has the opposite sign to r²SCAN+rVV10."}, {"quantity": "energy for the atom to leave as its plain halide", "definition": "[the starting surface] → [the surface without its Fe atom and 2 Cl] + FeCl₂", "eV": {"r²SCAN+rVV10": 2.41, "HSE06-D3(BJ)": 3.52, "rev-vdW-DF2": 1.51, "RPBE": 0.19}, "agreement": "The 3 methods with dispersion agree on the sign, and span 2.01 eV, or 83% of r²SCAN+rVV10's value. RPBE, without dispersion, has the same sign as r²SCAN+rVV10."}, {"quantity": "energy of the whole removal from this site", "definition": "[the starting surface] + 2 pyridine → [the surface without its Fe atom and 2 Cl] + FeCl₂(py)₂", "eV": {"r²SCAN+rVV10": -0.23, "HSE06-D3(BJ)": 1.13, "rev-vdW-DF2": -0.93, "RPBE": -1.46}, "agreement": "The 3 methods with dispersion disagree on the sign, and span 2.06 eV, at least twice the size of r²SCAN+rVV10's value. RPBE, without dispersion, has the same sign as r²SCAN+rVV10."}, {"quantity": "energy of the whole removal from the bulk crystal", "definition": "[one Fe atom's share of the bulk crystal] + 2 pyridine → FeCl₂(py)₂", "eV": {"r²SCAN+rVV10": -0.49, "HSE06-D3(BJ)": -0.16, "rev-vdW-DF2": -0.56, "RPBE": -0.97}, "agreement": "The 3 methods with dispersion agree on the sign, and span 0.40 eV, or 82% of r²SCAN+rVV10's value. RPBE, without dispersion, has the same sign as r²SCAN+rVV10."}], "notes": ["With 2 py, a form with a ligand on a neighbouring atom may lie lower.", "With 2 py, the Fe atom has moved 2.1 Å from its site, and is already partly removed.", "In RPBE and rev-vdW-DF2 a slab has next to no gap where r²SCAN+rVV10 gives it one, so those values are less sure.", "HSE06-D3(BJ)'s values are less sure, since the program warned of the starting surface, the surface with 1 py on its Fe atom, the surface with 2 py on its Fe atom and the surface without its Fe atom and 2 Cl (dispersion reference change).", "D3's coefficients for Fe switch near these structures, by a step of about 0.16 eV for each such atom, so HSE06-D3(BJ)'s values, and any that build on them, are less sure."], "states": {"about": "All of these are r²SCAN+rVV10's, unless a key names another method. An atom's number is its place in the cell, and a bonded neighbour is any atom within about 1.3 times the sum of the covalent radii. Atoms' moments are Hirshfeld's. A slab's gap and edges are those of the whole thin slab at its k-points, surface states and underside included, so they aren't the material's own. Where a molecule has no bound empty level, its LUMO is a state of its box. The dipole is the whole cell's, and is positive where its positive end is on top. Numbers differ from state to state. Positions are those of the reacting atom, its ligands and their bonded neighbours, or of the atoms around a vacancy, with the vacuum along +z.", "each": [{"state": "the starting surface", "formula": "Fe₂₄Cl₄₈", "bonded_neighbours_Å": {"Fe22": "Cl62 2.31, Cl58 2.39, Cl61 2.39, Cl59 2.41, Cl60 2.60"}, "bonds_that_tie_it_to_the_surface_Å": {"Fe22": [2.31, 2.39, 2.39, 2.41, 2.6]}, "bader_charges_e": {"Fe22": 1.3}, "moments_muB": {"cell": 96.0, "Fe22": 3.62, "sizes on the other Fe": "3.60 to 3.62"}, "gap_eV": {"r²SCAN+rVV10": 0.73, "HSE06-D3(BJ)": 3.29}, "band_edges_from_the_vacuum_eV": {"r²SCAN+rVV10": {"highest_filled": -5.53, "lowest_empty": -4.8}, "HSE06-D3(BJ)": {"highest_filled": -7.01, "lowest_empty": -3.72}}, "dipole_e_Å": 0.0, "positions_Å": "Fe22 0.01 0.09 13.73; Cl58 -0.02 -0.10 11.35; Cl59 2.34 -0.48 13.88; Cl60 -0.56 -2.44 13.88; Cl61 0.69 2.32 14.27; Cl62 -2.22 0.36 14.27"}, {"state": "the surface with 1 py on its Fe atom", "formula": "Fe₂₄C₅H₅NCl₄₈", "other_starts_relaxed_by_dft_lie_higher_by_eV": [0.01, 0.11], "bonded_neighbours_Å": {"Fe22": "N73 2.12, Cl62 2.38, Cl61 2.45, Cl59 2.52, Cl58 2.53, Cl60 2.59"}, "bonds_that_tie_it_to_the_surface_Å": {"Fe22": [2.38, 2.45, 2.52, 2.53, 2.59]}, "ligands'_bonds_to_metal_atoms_Å": ["py: N73–Fe22 2.12"], "rise_from_its_starting_place_Å": 0.34, "bader_charges_e": {"Fe22": 1.34, "N73": -1.33, "sum over the ligands": 0.1}, "moments_muB": {"cell": 96.0, "Fe22": 3.63, "sizes on the other Fe": "3.60 to 3.62"}, "gap_eV": {"r²SCAN+rVV10": 0.61, "HSE06-D3(BJ)": 3.08}, "dipole_e_Å": 0.98}, {"state": "the surface with 2 py on its Fe atom", "formula": "Fe₂₄C₁₀H₁₀N₂Cl₄₈", "other_starts_relaxed_by_dft_lie_higher_by_eV": [0.01, 0.01, 0.23], "bonded_neighbours_Å": {"Fe22": "N73 2.05, N84 2.08, Cl61 2.24, Cl62 2.25"}, "bonds_that_tie_it_to_the_surface_Å": {"Fe22": [2.24, 2.25]}, "ligands'_bonds_to_metal_atoms_Å": ["py: N73–Fe22 2.05", "py: N84–Fe22 2.08"], "rise_from_its_starting_place_Å": 1.48, "bader_charges_e": {"Fe22": 1.35, "N73": -1.34, "N84": -1.33, "sum over the ligands": 0.11}, "moments_muB": {"cell": 96.0, "Fe22": 3.6, "sizes on the other Fe": "3.58 to 3.64"}, "gap_eV": {"r²SCAN+rVV10": 0.66, "HSE06-D3(BJ)": 3.14}, "band_edges_from_the_vacuum_eV": {"r²SCAN+rVV10": {"highest_filled": -3.82, "lowest_empty": -3.16}, "HSE06-D3(BJ)": {"highest_filled": -5.09, "lowest_empty": -1.95}}, "dipole_e_Å": 1.37, "positions_Å": "Fe22 -0.60 1.48 15.21; Cl61 0.76 2.58 13.81; Cl62 -2.43 0.25 14.76; N73 0.67 0.48 16.47; C74 0.55 -0.84 16.68; C75 1.57 -1.60 17.23; C76 2.75 -0.98 17.59; C77 2.87 0.39 17.41; C78 1.81 1.08 16.85; H79 -0.38 -1.29 16.35; H80 1.43 -2.67 17.33; H81 3.58 -1.56 17.99; H82 3.77 0.92 17.67; H83 1.88 2.15 16.67; N84 -1.27 3.10 16.33; C85 -2.57 3.19 16.69; C86 -3.10 4.33 17.27; C87 -2.27 5.42 17.51; C88 -0.93 5.32 17.16; C89 -0.48 4.16 16.57; H90 -3.18 2.33 16.47; H91 -4.15 4.36 17.51; H92 -2.66 6.33 17.94; H93 -0.24 6.14 17.31; H94 0.55 4.07 16.21"}, {"state": "pyridine", "formula": "C₅H₅N", "bader_charges_e": {"N1": -1.24}}, {"state": "the surface without its Fe atom and 2 Cl", "formula": "Fe₂₃Cl₄₆", "other_starts_relaxed_by_dft_lie_higher_by_eV": [0.99], "bonded_neighbours_Å": {"Cl57": "Fe23 2.36, Fe22 2.37", "Cl58": "Fe21 2.25, Fe22 2.45", "Cl59": "Fe14 2.23, Fe23 2.47", "Fe22": "Cl57 2.37, Cl58 2.45, Cl51 2.47, Cl47 2.47, Cl56 2.51, Cl45 2.57", "Fe23": "Cl57 2.36, Cl54 2.46, Cl51 2.47, Cl59 2.47, Cl43 2.53, Cl49 2.56", "Fe21": "Cl58 2.25, Cl63 2.27, Cl56 2.31, Cl55 2.32", "Fe14": "Cl59 2.23, Cl60 2.28, Cl43 2.31, Cl44 2.35"}, "moments_muB": {"cell": 92.0, "sizes on the other Fe": "3.52 to 3.66"}, "gap_eV": {"r²SCAN+rVV10": 0.65, "HSE06-D3(BJ)": 3.09}, "dipole_e_Å": 0.1, "positions_Å": "Fe14 1.84 9.20 13.54; Fe21 8.32 13.50 13.52; Fe22 7.15 11.31 11.53; Fe23 4.30 9.38 11.49; Cl57 4.81 11.68 11.45; Cl58 7.26 11.57 13.97; Cl59 4.03 9.35 13.95"}, {"state": "FeCl₂(py)₂", "formula": "FeC₁₀H₁₀N₂Cl₂", "bonded_neighbours_Å": {"Fe1": "N4 2.07, N15 2.07, Cl3 2.20, Cl2 2.20"}, "bader_charges_e": {"Fe1": 1.34, "Cl2": -0.69, "Cl3": -0.69, "N4": -1.32, "N15": -1.32}, "moments_muB": {"molecule": 4.0, "Fe1": 3.6, "Cl2": 0.18, "Cl3": 0.18}, "homo_lumo_gap_eV": {"r²SCAN+rVV10": 1.54, "HSE06-D3(BJ)": 2.98}, "positions_Å": "Fe1 8.49 11.10 10.91; Cl2 6.42 10.64 10.28; Cl3 9.40 11.81 12.78; N4 9.59 9.43 10.37; C5 9.12 8.55 9.47; C6 9.84 7.45 9.06; C7 11.11 7.24 9.58; C8 11.60 8.14 10.51; C9 10.82 9.22 10.88; H10 8.12 8.75 9.11; H11 9.41 6.77 8.33; H12 11.70 6.38 9.27; H13 12.58 8.02 10.96; H14 11.15 9.95 11.62; N15 9.23 12.35 9.44; C16 10.33 13.09 9.65; C17 10.89 13.90 8.67; C18 10.28 13.96 7.42; C19 9.14 13.21 7.20; C20 8.64 12.42 8.23; H21 10.76 13.02 10.64; H22 11.77 14.48 8.90; H23 10.69 14.59 6.64; H24 8.63 13.23 6.25; H25 7.75 11.82 8.11"}, {"state": "FeCl₂", "formula": "FeCl₂", "bonded_neighbours_Å": {"Fe1": "Cl2 2.11, Cl3 2.11"}, "bader_charges_e": {"Fe1": 1.21, "Cl3": -0.6}, "moments_muB": {"molecule": 4.0, "Fe1": 3.66, "Cl2": 0.17, "Cl3": 0.17}}]}, "notes_on_the_results": {"doubts": ["In the surface without its Fe atom and 2 Cl two Fe atoms are only 2.65 Å apart, against 3.41 at the start, so they may have bonded.", "Against the bulk crystal the vacancy costs 0.25 eV in r²SCAN+rVV10 but 1.29 in HSE06-D3(BJ), so its form may be peculiar to the former."]}, "run_times": ["r²SCAN+rVV10 relaxation in our DFT code, with the learned potential PET-MAD choosing the steps, 12 runs (69 to 94 atoms): 390 to 3,351 s each on 16 vCPUs (AMD EPYC, Intel Xeon).", "r²SCAN+rVV10 single point in our DFT code, with a search for lower electronic states, 12 runs (69 to 94 atoms): 267 to 1,598 s each on 16 vCPUs (AMD EPYC, Intel Xeon).", "search for low forms with the learned potential PET-MAD and D3(BJ), 7 runs (69 to 94 atoms): 476 to 1,942 s each on 16 vCPUs (AMD EPYC, Intel Xeon).", "search for low forms with the learned potential PET-MAD and D3(BJ) (72 atoms): 801 s on 32 vCPUs (Intel Xeon).", "rev-vdW-DF2 single point in our DFT code, with a search for lower electronic states, 5 runs (69 to 94 atoms): 114 to 475 s each on 16 vCPUs (AMD EPYC, AMD EPYC 9755).", "RPBE single point in our DFT code, with a search for lower electronic states, 5 runs (69 to 94 atoms): 156 to 311 s each on 16 vCPUs (AMD EPYC, Intel Xeon).", "HSE06-D3(BJ) single point in our DFT code, with a search for lower electronic states, 3 runs (69 to 72 atoms): 55 to 69 s each on one H200.", "anneals by molecular dynamics, and relaxations with a learned potential, and not DFT, 4 runs (69 to 94 atoms): 70 to 119 s each on one shared H100.", "HSE06-D3(BJ) single point in our DFT code, with a search for lower electronic states (83 atoms): 74 s on one H100.", "HSE06-D3(BJ) single point in our DFT code, with a search for lower electronic states (94 atoms): 3,369 s on 16 vCPUs (Intel Xeon).", "search for a molecule's low forms with the learned potential OrbMol-v2, 3 runs (3 to 25 atoms): 28 to 272 s each on 8 vCPUs (AMD EPYC, Intel Xeon).", "r²SCAN+rVV10 relaxation of a molecule in our DFT code, with the learned potential OrbMol-v2 choosing the steps, 3 runs (3 to 25 atoms): 60 to 784 s each on 16 vCPUs (AMD EPYC, Intel Xeon).", "r²SCAN+rVV10 single point of a molecule in our DFT code, with a search for lower electronic states, 2 runs (3 to 11 atoms): 71 to 74 s each on 8 vCPUs (AMD EPYC).", "rev-vdW-DF2 single point of a molecule in our DFT code, with a search for lower electronic states, 2 runs (3 to 11 atoms): 30 to 40 s each on 8 vCPUs (AMD EPYC).", "RPBE single point of a molecule in our DFT code, with a search for lower electronic states, 2 runs (3 to 11 atoms): 16 to 18 s each on 8 vCPUs (AMD EPYC).", "HSE06-D3(BJ) single point of a molecule in our DFT code, with a search for lower electronic states (11 atoms): 37 s on 8 vCPUs (AMD EPYC).", "ωB97M-V single point of a molecule in our DFT code, with a search for lower electronic states (11 atoms): 92 s on 8 vCPUs (AMD EPYC).", "r²SCAN+rVV10 single point of a molecule in our DFT code, with a search for lower electronic states (25 atoms): 184 s on 16 vCPUs (AMD EPYC).", "rev-vdW-DF2 single point of a molecule in our DFT code, with a search for lower electronic states (25 atoms): 308 s on 16 vCPUs (Intel Xeon).", "RPBE single point of a molecule in our DFT code, with a search for lower electronic states (25 atoms): 233 s on 16 vCPUs (Intel Xeon).", "HSE06-D3(BJ) single point of a molecule in our DFT code, with a search for lower electronic states (25 atoms): 301 s on 16 vCPUs (Intel Xeon).", "a run of our DFT code that needed more memory (25 atoms): 396 s on 16 vCPUs (AMD EPYC).", "ωB97M-V single point of a molecule in our DFT code, with a search for lower electronic states, 2 runs (3 to 25 atoms): 23 to 84 s each on one H100.", "HSE06-D3(BJ) single point of a molecule in our DFT code, with a search for lower electronic states (3 atoms): 13 s on one H200.", "r²SCAN+rVV10 single point of the bulk crystal in our DFT code, with a search for lower electronic states (3 atoms): 26 s on 16 vCPUs (AMD EPYC).", "rev-vdW-DF2 single point of the bulk crystal in our DFT code, with a search for lower electronic states (3 atoms): 12 s on 16 vCPUs (AMD EPYC).", "RPBE single point of the bulk crystal in our DFT code, with a search for lower electronic states (3 atoms): 18 s on 16 vCPUs (AMD EPYC).", "HSE06-D3(BJ) single point of the bulk crystal in our DFT code, with a search for lower electronic states (3 atoms): 410 s on 16 vCPUs (AMD EPYC)."]}